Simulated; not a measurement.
{"formula": "CdSiAs2", "space_group": "I-42d", "property": "vacancy", "of": {"defect": "Si vacancy", "ends_as": "As on Si's site beside a vacancy of As", "charge": 0}, "method": {"name": "r²SCAN supercell, relaxed in a fixed cell", "program": "dft", "known_error": "In 25 pure metals the vacancy's energy was 0.3 eV from the measured one on average and up to 1.1 eV off, and five vacancies other than O's in compounds with a gap were 0.2 to 1.1 eV too low; no alloy or metallic compound was checked, and of magnetic compounds only two oxides, whose O vacancies were 0.3 and 0.9 eV too high."}, "notes": ["It is in a supercell of 64 atoms that repeats every 11.8 Å.", "In the compound the chemical potential of Si is at most its element's, and wherever it is lower, the vacancy costs less by as much.", "Only the neutral defect was calculated, though in a crystal with a gap a charged one may cost less."], "values": {"formation_energy_with_its_atom_put_in_its_element_eV": 2.31, "the_same_with_no_atom_moved_eV": 3.9, "element_as": "Si (space group Fd-3m)", "change_of_net_moment_muB": 0.0}, "structure": {"cell": {"a": 5.918, "c": 10.937}, "sites": [["Cd", "4a", 0, 0, 0], ["Si", "4b", 0, 0, 0.5], ["As", "8d", 0.2905, 0.25, 0.125]], "relaxed_in": "r²SCAN", "starting_structure": "a calculated one from the Materials Project"}, "ground_state": {"method": "r²SCAN", "program": "dft", "energy_above_hull_meV_per_atom": 0, "magnetic_order": "none"}, "notes_on_the_results": {"notes": ["Relaxing moves the nearest atoms: 4 As by between 2.16 Å inwards and 0.13 Å outwards. One As atom moves into the empty site and leaves its own, so the defect is an antisite beside a vacancy of As. The distances that shorten by 0.4 Å or more, to under 3.6 Å, are 3 As–As from 3.86 to 2.46 Å and 1 Cd–Si from 4.03 to 2.83 Å.", "The crystal's gap in r²SCAN is 1.09 eV, and the vacancy leaves no level deep in it, and no free electrons or holes.", "A learned potential (PET-OMat) gave DFT its first guess, and found no other low minimum by pushing the atoms around this vacancy. Five further starting structures for DFT had a new bond or two between the vacancy's anions, or one anion moved into the empty site. One of the second kind gave the lowest form. Such a search can miss a still lower form. Also relaxed: the same site from its first guess, 0.94 eV higher (its largest move is As's 0.61 Å and its shortest new contact is As–As at 2.65 Å).", "The remaining notes are on the crystal's structure and ground state.", "At its size, the gap in r²SCAN is typically 20 to 40% too narrow, by our tests, and can be under half the real one."]}, "run_times": {"this_property": ["The learned potential PET-OMat, relaxations of a supercell with a vacancy (63 atoms, 1 defect position): 35 s on 16 vCPUs (AMD EPYC).", "r²SCAN relaxation in a fixed cell, 8 runs (9 k-points): from 65 s (63 atoms, 8 steps) to 5.1 min (63 atoms, 11 steps) on 16 vCPUs, summing to 18 min.", "r²SCAN single point, 14 runs (63 atoms): from 26 s (16 k-points) to 1.8 min (9 k-points, spin-polarised) on 16 vCPUs (AMD EPYC), summing to 16 min.", "r²SCAN single point, 7 runs: from 9 s (8 atoms, 72 k-points) to 16 min (63 atoms, 16 k-points) on 4 vCPUs, summing to 50 min.", "Together these used 12 vCPU-hours.", "Its runs, timed or not, include those on the perfect crystal, but not any shared ones behind its element's energy."]}}